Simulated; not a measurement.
{"formula": "GdCoC2", "space_group": "Amm2", "property": "magnetic ground state among collinear orders", "method": {"name": "r²SCAN", "program": "dft", "known_error": "On compounds whose moments are Gd's in our tests, it told rightly whether a magnet has a net moment or is an antiferromagnet in 74 of 88, and gave a net moment to 14 of the 68 antiferromagnets. Its competing phases and elements may have used one too. Put on one zero, their energies agreed within 0.13 meV per atom in nine of ten, but about one magnetic run in fifty ended in another state."}, "notes": ["The moments are spins alone, and a site's is that within a sphere whose radius is about 0.4 of its atom's shortest bond.", "The polarisation is averaged over about 0.1 eV.", "The crystal lies 14 meV per atom above another structure of this formula, one built by analogy with a form of SmCoC₂, in space group Cc.", "A real form can lie above another if it is made at high pressure or temperature. DFT can also misrank two forms, as r²SCAN puts rutile above anatase, and hcp Co above bcc.", "r²SCAN puts the magnetic metals Cr, Fe and Co too low in energy beside many of their compounds, so one that has been made can seem unstable, most of all where that element is among its competing phases.", "In our tests r²SCAN made most magnetic metals' net moments too large, a few by over half. A weak moment can be several times too large, and even a large one may not be real."], "caution": "Some of these results are doubtful; see the notes after them.", "values": {"magnetic_order": "ferromagnetic", "kind_of_order_is_decided_in_this_method": false, "net_moment_μB_per_formula_unit": 6.98, "magnetisation_T": 1.66, "site_moments_μB": {"Gd": 6.97, "Co": -0.13}, "spin_polarisation_at_fermi_level_percent": 32, "list_of_orders": [{"order": "parallel spins", "energy_meV_per_magnetic_atom": 0}, {"order": "spins opposed in none of the Gd–Gd pairs at 3.65 Å, half at 3.74 Å and none at 4.48 Å", "energy_meV_per_magnetic_atom": 0.2}, {"order": "spins opposed in none of the Gd–Gd pairs at 3.65 Å, all at 3.74 Å and none at 4.48 Å", "energy_meV_per_magnetic_atom": 1.7}, {"order": "spins opposed in none of the Gd–Gd pairs at 3.65 Å, half at 3.74 Å and all at 4.48 Å", "energy_meV_per_magnetic_atom": 3.5}, {"order": "spins opposed in all of the Gd–Gd pairs at 3.65 Å, half at 3.74 Å and all at 4.48 Å", "energy_meV_per_magnetic_atom": 5.2}]}, "structure": {"cell": {"a": 3.645, "b": 4.481, "c": 5.994}, "sites": [["Gd", "2a", 0, 0, 0], ["Co", "2b", 0.5, 0, 0.3851], ["C", "4e", 0.5, 0.1534, 0.6924]], "relaxed_in": "r²SCAN", "starting_structure": "a calculated one from the Materials Project"}, "ground_state": {"method": "r²SCAN", "program": "dft", "energy_above_hull_meV_per_atom": 14}, "notes_on_the_results": {"notes": ["By their coarse meshes of k-points, the list's energies can be several meV off.", "The magnetic order is undecided, since the lowest states are too close to rank with confidence. One of them has opposed spins and no net moment, and the values are for another.", "This is the lowest state found from nine collinear starts. The list's distances and energies, per Gd, are from rougher runs with fewer k-points, on the structure relaxed from parallel spins. With the two compared states relaxed and with the full k-points, the best other state lies 0.1 meV per Gd higher. The list leaves out further states, from +6.5 up."]}}